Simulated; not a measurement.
{"formula": "SbAs", "space_group": "R-3m", "property": "plasma frequency and Fermi velocity", "method": {"name": "r²SCAN+rVV10", "program": "The DFT code and BoltzTraP2 26.3.1", "known_error": "In our tests on 28 metals, its plasma frequencies missed the measured ones by 13% in the median and were mostly too high, most of all in the magnets Fe and FeSn, at 1.7 and 2.6 times the measured."}, "notes": ["BoltzTraP2 interpolated the bands from 12546 irreducible k-points. The sums over the Fermi surface are at 300 K, without spin–orbit coupling. The plasma frequency is Drude's, unscreened. All electrons are taken to have one mean free path λ, which isn't calculated. Correlations that make electrons heavier are left out."], "caution": "Some of these results are doubtful; see the notes after them.", "values": {"plasma_frequency_eV": 2.04, "rms_fermi_velocity_1e5_m_per_s": 7.92, "resistivity_times_mean_free_path_1e-16_ohm_m2": 96.0, "lowest_plasma_frequency_eV": 1.99, "highest_plasma_frequency_eV": 2.14, "resistivity_times_mean_free_path_along_best_axis_1e-16_ohm_m2": 84.4, "resistivity_times_mean_free_path_along_worst_axis_1e-16_ohm_m2": 103}, "structure": {"cell": {"a": 4.053, "c": 22.042}, "sites": [["Sb", "6c", 0, 0, 0.111], ["As", "6c", 0, 0, 0.3819]], "relaxed_in": "r²SCAN+rVV10", "starting_structure": "a calculated one from the Alexandria database"}, "ground_state": {"method": "r²SCAN+rVV10", "program": "dft", "energy_above_hull_meV_per_atom": 13, "magnetic_order": "none"}, "notes_on_the_results": {"notes": ["The plasma frequency is 1.99 eV in the ab plane and 2.14 along c, with a root mean square of 2.04. On their own k-mesh, these sums have 0.066 states per eV and atom at the Fermi level.", "The resistivity times λ is 103 × 10⁻¹⁶ Ω m² in the ab plane and 84.4 along c, with a harmonic mean of 96.0.", "These figures aren't quite converged: between the two densest k-meshes that were used, the lowest, the middle and the highest plasma frequency differ by 0.10, 0.10 and 0.01 eV, and their root mean square by 3%.", "The remaining notes are on the crystal's structure and ground state.", "The crystal lies 13 meV per atom above another structure of this formula, one from the Materials Project in space group R3m."]}, "run_times": {"this_property": ["r²SCAN+rVV10 single point with band energies, 2 runs (4 atoms, 500 k-points): 11 s (bands at 98 k-points) and 18 s (bands at 213 k-points) on 4 vCPUs (Intel Xeon).", "r²SCAN+rVV10 single point with band energies, 13 runs (4 atoms, 500 k-points): from 5 s (bands at 320 k-points) to 40 s (bands at 3,137 k-points) on 16 vCPUs (Intel Xeon), summing to 3.6 min.", "BoltzTraP2, band interpolation and Boltzmann transport, 4 runs (4 atoms, 3 bands): from 6 s (98 irreducible k-points) to 17 s (1,513 irreducible k-points) on 4 vCPUs (AMD EPYC), summing to 39 s.", "BoltzTraP2, band interpolation and Boltzmann transport, 2 runs (4 atoms, 3 bands): 70 s (4,336 irreducible k-points) and 18 min (12,546 irreducible k-points) on 32 vCPUs (AMD EPYC).", "Together these used 11 vCPU-hours."]}}